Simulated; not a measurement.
{"formula": "C15H17BrN2O4", "space_group": "P2_1", "property": "effective masses", "method": {"name": "r²SCAN+rVV10 without spin–orbit coupling or phonons, as the bare bands' conductivity masses, averaged over each edge's carriers at 300 K", "program": "The DFT code and BoltzTraP2 26.3.1"}, "notes": ["A carrier's mass is the harmonic mean over directions.", "The distance to the next band is the least at one k-point, among the states within 0.1 eV of the edge.", "A density-of-states mass gives the effective density of states at 300 K, and can lie under the conductivity mass where a band isn't parabolic.", "Values are capped at 50 mₑ. A heavier mass is only rough, and the interpolation's noise can make it far too light.", "Coordinates of k are in the reciprocal axes of the conventional cell.", "The remaining notes are on the crystal's structure and ground state.", "In a crystal of molecules, the gap in r²SCAN+rVV10 was typically 35 to 45% narrower than by G₀W₀ in our tests."], "caution": "Some of these results are doubtful; see the notes after them.", "structure": {"cell": {"a": 6.506, "b": 8.996, "c": 13.452, "beta": 106.17}, "sites": [["C", "2a", 0.0137, 0, 0.0294], ["C", "2a", 0.0721, 0.589, 0.8102], ["C", "2a", 0.0507, 0.9026, 0.4822], ["C", "2a", 0.0625, 0.0925, 0.1158], ["C", "2a", 0.1423, 0.9984, 0.9623], ["C", "2a", 0.1973, 0.0253, 0.5361], ["C", "2a", 0.2238, 0.7652, 0.7199], ["C", "2a", 0.2405, 0.186, 0.1337], ["C", "2a", 0.2244, 0.7528, 0.235], ["C", "2a", 0.3202, 0.0912, 0.9808], ["C", "2a", 0.2984, 0.6059, 0.2862], ["C", "2a", 0.3505, 0.9762, 0.6393], ["C", "2a", 0.3682, 0.1855, 0.0663], ["C", "2a", 0.3951, 0.223, 0.7296], ["C", "2a", 0.425, 0.8272, 0.221], ["H", "2a", 0.0062, 0.0282, 0.2605], ["H", "2a", 0.0515, 0.4408, 0.5919], ["H", "2a", 0.0541, 0.37, 0.4705], ["H", "2a", 0.1249, 0.4275, 0.9853], ["H", "2a", 0.1024, 0.9253, 0.8957], ["H", "2a", 0.1077, 0.1229, 0.5474], ["H", "2a", 0.1136, 0.9761, 0.7192], ["H", "2a", 0.1421, 0.8057, 0.47], ["H", "2a", 0.0984, 0.7336, 0.1634], ["H", "2a", 0.151, 0.8141, 0.2861], ["H", "2a", 0.2279, 0.5376, 0.8446], ["H", "2a", 0.278, 0.2586, 0.2008], ["H", "2a", 0.4202, 0.0903, 0.9283], ["H", "2a", 0.4612, 0.8922, 0.626], ["H", "2a", 0.4205, 0.8434, 0.1398], ["H", "2a", 0.4602, 0.9357, 0.2585], ["H", "2a", 0.5058, 0.2589, 0.0803], ["O", "2a", 0.0994, 0.7405, 0.7832], ["O", "2a", 0.2064, 0.2365, 0.7232], ["O", "2a", 0.1917, 0.5056, 0.3063], ["O", "2a", 0.3137, 0.6687, 0.6843], ["N", "2a", 0.236, 0.9146, 0.7069], ["N", "2a", 0.4803, 0.1007, 0.6916], ["Br", "2a", 0.3744, 0.0963, 0.447]], "relaxed_in": "r²SCAN+rVV10", "starting_structure": "a measured one from the Crystallography Open Database"}, "values": {"electron_mass_mₑ": 7.9, "electron_masses_by_direction_mₑ": {"along a": 2.7, "along b": "over 50", "normal to the ab plane": "over 50"}, "electron_density_of_states_mass_mₑ": 9.3, "effective_density_of_conduction_states_at_300_K_per_cm3": 7.1e+20, "conduction_bottom_at": "zone-boundary point k = (0.5, 0, −0.5)", "distance_to_the_next_conduction_band_eV": 0.0, "hole_mass_mₑ": 12, "hole_masses_by_direction_mₑ": {"at 4° from c": 9.6, "along b": 11, "at 4° from the normal to the bc plane": 22}, "hole_density_of_states_mass_mₑ": 7.6, "effective_density_of_valence_states_at_300_K_per_cm3": 5.2e+20, "valence_top_at": "zone-boundary point k = (0, 0, 0.5)", "distance_to_the_next_valence_band_eV": 0.0}, "ground_state": {"method": "r²SCAN+rVV10", "program": "dft", "energy_above_hull_meV_per_atom": 196, "magnetic_order": "none"}, "notes_on_the_results": {"notes": ["Electrons, whose edge lies at the zone-boundary point k = (0.5, 0, −0.5): 2.73 mₑ along a, 110 along b and 220 normal to the ab plane, with a harmonic mean of 7.89. Their density-of-states mass, with all bands and valleys, is 9.26 mₑ. At the edge's own wavevector, the next band lies 0.03 eV higher. Among the states within 0.1 eV of the edge, that vertical distance falls to zero.", "HSE06 puts the conduction bottom at zone-boundary point k = (0.5, 0, 0), so the electrons' masses may differ from these.", "The remaining notes are on the crystal's structure and ground state.", "Its volume ends 6% smaller than in the measured structure from which it began. The calculation leaves out thermal and zero-point expansion."], "on_the_method": {"known_error": "We have no test on crystals of molecules or on bands as narrow as its electrons' and holes', whose masses depend strongly on the functional, and whose real carriers often hop as small polarons."}}, "run_times": {"this_property": ["r²SCAN+rVV10 single point with band energies, 5 runs (78 atoms, 16 k-points): from 17 s (bands at 5 k-points) to 5.3 min (bands at 320 k-points) on 16 vCPUs (Intel Xeon), summing to 13 min.", "BoltzTraP2, band interpolation and Boltzmann transport (78 atoms, 16 bands, 162 irreducible k-points): 7 s on 4 vCPUs (AMD EPYC).", "Together these used 3.4 vCPU-hours."]}}